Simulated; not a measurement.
{"material": "amorphous Al₃₈Hf₃₇Si₂₅ oxide", "family": "amorphous high-κ oxides", "design": {"base": "Hf", "second": "Si", "second_percent": 25, "third": "Al", "third_percent": 38, "fourth": null, "fourth_percent": 0, "nitrogen": 0}, "nominal_atomic_percent": {"Al": 13.52, "Hf": 13.17, "O": 64.41, "Si": 8.9}, "method": "One cell of this glass, which learned potentials quenched from the melt and DFT then relaxed. One cell's values scatter about the glass's. Springs kept the hot anions from pairing. So fast a quench leaves more disorder than a real glass has, and the composition may really crystallise or unmix. VASP then calculated the cells in r²SCAN+rVV10 at one k-point, without spin. A cell counts as relaxed if no force is over 0.15 eV/Å. A learned potential proposes how the ions follow a strain or a field, and directions in which it slides are pinned. That can leave one cell's modulus a fifth too high. The moduli are Voigt's averages, an upper bound. Neighbours are counted within 1.32 times the cation's usual distance to its three nearest anions, and their means are over the cations. The mean bond length averages each kind of bond's median. The formation energy is from the elements' crystals and molecules, whose runs had their own cutoff and k-meshes, with no correction. The electrons' responses are plain r²SCAN's. The spectrum is of independent electrons on a finer mesh, with the empty bands raised by HSE06's shift. Tauc's line is fitted where α is 30,000 to 200,000 per cm, and no gap is given where it ends well below the cells' lowest transitions. The index is at 633 nm, from ε∞ in a finite field, with that spectrum's dispersion.", "check_against_measurements": {"summary": "Against measurements on dense films and bulk glasses of oxides and oxynitrides, this method's mean error, and its root-mean-square error in a change, were: density 1% low and 5% (45 cases); Young's modulus 18% low and 21% (29 cases); index 1% high and 3% (34 cases); dielectric constant κ 3% low and 37% (76 cases); Tauc gap 13% low and 23% (31 cases, and 1 with no value). Over amorphous materials of all sorts, they were 1% high and 2% for 50 bond lengths, and 1% high and 13% for 53 coordination numbers. No formation energy or thermal conductivity was compared.", "properties": {"density": {"bar": "met", "least_change_taken_as_resolved": "12%"}, "Young's modulus": {"bar": "missed, with an error in a change of 21% (23% among films), against a bar of 11% and 64% for predicting no change", "least_change_taken_as_resolved": "26%"}, "refractive index": {"bar": "missed, with an error in a change of 4.1% among films, against a bar of 3.5% and 19% for predicting no change", "least_change_taken_as_resolved": "7%"}, "dielectric constant κ": {"bar": "missed, with an error in a change of 37% (45% among films), against a bar of 15% and 90% for predicting no change", "least_change_taken_as_resolved": "57%"}, "Tauc gap": {"bar": "missed, with an error in a change of 23%, against a bar of 9% and 39% for predicting no change", "least_change_taken_as_resolved": "26%"}, "mean bond length": {"bar": "missed, with an error in a change of 2.7% among films, against a bar of 2% and 22% for predicting no change", "least_change_taken_as_resolved": "4%"}, "mean coordination number": {"bar": "missed, with an error in a change of 13% (15% among films), against a bar of 10% and 69% for predicting no change", "least_change_taken_as_resolved": "17%"}}}, "atoms_in_the_cell": {"Al": 14, "Hf": 14, "O": 67, "Si": 9}, "density_g_per_cm3": 5.337, "youngs_modulus_gpa": 121.498, "mean_coordination": 4.973, "mean_bond_length_angstrom": 1.917, "formation_energy_ev_per_atom": -3.314, "static_dielectric_constant": 9.607, "refractive_index": 1.773, "tauc_gap_ev": 6.015, "bulk_modulus_gpa": 89.465, "shear_modulus_gpa": 47.696, "electronic_dielectric_constant": 3.08, "hse06_gap_between_levels_at_gamma_ev": 5.625, "failures": [], "structure_from_the_learned_potential": {"cubic_cell_side_angstrom": 10.962, "positions_angstrom": {"Al": [[9.781, 1.619, 5.935], [0.52, 3.399, 7.025], [6.052, 5.199, 3.564], [6.365, 2.712, 1.727], [1.109, 5.131, 9.772], [2.417, 2.435, 9.661], [6.647, 9.662, 5.91], [4.527, 6.665, 10.305], [10.812, 0.373, 2.097], [1.578, 7.776, 5.277], [5.247, 3.446, 9.951], [1.005, 2.579, 1.495], [7.808, 5.098, 5.845], [10.287, 6.724, 4.553]], "Hf": [[9.18, 4.326, 0.204], [6.107, 2.035, 5.135], [9.755, 6.113, 7.889], [3.601, 4.111, 1.36], [4.662, 9.454, 0.558], [2.032, 1.99, 4.579], [7.208, 10.679, 2.487], [7.755, 7.919, 10.886], [7.718, 2.701, 8.053], [10.513, 1.374, 9.424], [3.588, 10.078, 6.209], [0.971, 5.409, 2.386], [4.006, 3.732, 6.846], [9.708, 9.659, 4.251]], "O": [[1.655, 9.122, 9.241], [3.826, 3.116, 8.859], [2.431, 2.539, 0.444], [8.858, 6.446, 0.882], [9.261, 0.027, 2.733], [0.21, 5.076, 7.131], [3.116, 6.152, 2.237], [6.597, 1.662, 3.215], [7.205, 1.097, 0.823], [1.029, 3.389, 9.109], [4.994, 2.693, 0.58], [9.329, 7.792, 3.324], [0.646, 9.941, 2.921], [5.341, 10.14, 2.206], [10.132, 0.022, 5.527], [1.977, 6.442, 8.967], [3.315, 7.715, 0.045], [9.075, 6.281, 5.744], [7.591, 9.802, 4.41], [8.426, 4.408, 7.323], [7.619, 3.812, 1.194], [10.872, 8.297, 5.244], [4.161, 2.669, 5.04], [2.079, 3.673, 2.781], [6.899, 4.123, 4.74], [6.261, 1.986, 9.446], [2.887, 0.432, 3.358], [10.265, 10.659, 8.41], [7.843, 9.153, 1.373], [10.944, 1.159, 0.507], [7.853, 9.707, 7.182], [2.291, 8.148, 6.865], [5.2, 6.412, 4.449], [5.217, 6.782, 8.732], [1.839, 5.043, 0.412], [6.044, 10.272, 10.258], [5.888, 2.917, 6.987], [3.64, 10.373, 8.123], [6.445, 4.405, 8.982], [5.449, 0.051, 5.759], [4.02, 5.706, 6.589], [5.233, 4.037, 2.594], [5.779, 7.664, 0.177], [10.317, 5.452, 9.759], [5.276, 8.397, 6.159], [2.31, 0.508, 5.872], [10.121, 2.252, 7.59], [8.722, 8.975, 9.594], [9.937, 5.506, 3.148], [10.742, 3.867, 1.306], [1.108, 6.308, 4.355], [0.118, 2.664, 5.342], [9.033, 2.868, 9.801], [10.852, 7.722, 7.951], [2.615, 9.019, 4.544], [0.655, 1.651, 2.948], [8.002, 1.821, 6.136], [0.932, 7.266, 1.565], [1.66, 0.895, 9.155], [7.89, 6.55, 9.048], [2.939, 8.965, 2.038], [3.284, 10.626, 10.72], [8.148, 0.537, 9.187], [2.185, 3.144, 6.517], [4.517, 4.996, 10.715], [6.549, 6.105, 6.744], [7.285, 6.188, 2.915]], "Si": [[1.467, 7.82, 8.286], [8.76, 10.074, 8.453], [5.131, 6.743, 5.99], [6.834, 0.698, 10.259], [2.552, 10.454, 9.311], [6.536, 5.94, 8.434], [8.762, 6.503, 2.523], [2.52, 7.458, 1.45], [2.281, 9.937, 3.203]]}}, "structure_relaxed_by_dft": {"cubic_cell_side_angstrom": 10.934, "positions_angstrom": {"Al": [[9.753, 1.631, 5.9], [0.508, 3.403, 7.005], [6.028, 5.189, 3.542], [6.342, 2.692, 1.723], [1.093, 5.125, 9.75], [2.403, 2.439, 9.624], [6.632, 9.641, 5.903], [4.513, 6.641, 10.281], [10.79, 0.353, 2.084], [1.597, 7.743, 5.279], [5.236, 3.421, 9.92], [0.992, 2.561, 1.49], [7.787, 5.092, 5.822], [10.268, 6.711, 4.546]], "Hf": [[9.148, 4.324, 0.201], [6.083, 2.028, 5.125], [9.718, 6.123, 7.863], [3.586, 4.087, 1.35], [4.657, 9.409, 0.574], [2.028, 1.989, 4.57], [7.188, 10.65, 2.499], [7.742, 7.9, 10.852], [7.705, 2.696, 8.028], [10.486, 1.379, 9.39], [3.582, 10.046, 6.198], [0.961, 5.376, 2.396], [3.984, 3.727, 6.818], [9.7, 9.638, 4.251]], "O": [[1.646, 9.111, 9.243], [3.813, 3.114, 8.829], [2.412, 2.531, 0.434], [8.845, 6.427, 0.873], [9.241, 0.017, 2.726], [0.201, 5.083, 7.097], [3.12, 6.13, 2.223], [6.584, 1.659, 3.207], [7.183, 1.085, 0.821], [1.009, 3.386, 9.075], [4.974, 2.663, 0.571], [9.319, 7.78, 3.311], [0.657, 9.907, 2.923], [5.326, 10.097, 2.227], [10.134, 0.037, 5.518], [1.962, 6.43, 8.948], [3.3, 7.692, 0.036], [9.036, 6.298, 5.733], [7.579, 9.772, 4.408], [8.403, 4.409, 7.303], [7.579, 3.802, 1.175], [10.865, 8.276, 5.239], [4.137, 2.679, 5.021], [2.071, 3.653, 2.783], [6.883, 4.117, 4.715], [6.245, 1.962, 9.407], [2.903, 0.434, 3.356], [10.269, 10.642, 8.361], [7.82, 9.129, 1.368], [10.913, 1.158, 0.501], [7.84, 9.668, 7.17], [2.301, 8.146, 6.865], [5.179, 6.402, 4.43], [5.187, 6.759, 8.702], [1.823, 5.025, 0.415], [6.037, 10.218, 10.223], [5.867, 2.935, 6.963], [3.647, 10.358, 8.113], [6.448, 4.386, 8.978], [5.439, 0.057, 5.748], [3.978, 5.706, 6.565], [5.216, 4.014, 2.585], [5.766, 7.624, 0.18], [10.278, 5.441, 9.725], [5.27, 8.382, 6.146], [2.299, 0.498, 5.863], [10.081, 2.258, 7.559], [8.744, 8.95, 9.579], [9.898, 5.484, 3.157], [10.7, 3.852, 1.308], [1.114, 6.284, 4.353], [0.107, 2.688, 5.312], [9.008, 2.87, 9.768], [10.817, 7.733, 7.93], [2.628, 8.985, 4.536], [0.657, 1.629, 2.942], [7.973, 1.807, 6.112], [0.918, 7.239, 1.577], [1.66, 0.898, 9.13], [7.863, 6.548, 9.015], [2.938, 8.937, 2.03], [3.285, 10.599, 10.715], [8.154, 0.529, 9.172], [2.168, 3.107, 6.524], [4.502, 4.969, 10.679], [6.516, 6.075, 6.721], [7.253, 6.187, 2.891]], "Si": [[1.459, 7.818, 8.277], [8.772, 10.039, 8.426], [5.103, 6.732, 5.972], [6.827, 0.678, 10.227], [2.556, 10.436, 9.3], [6.511, 5.92, 8.411], [8.737, 6.495, 2.516], [2.506, 7.434, 1.442], [2.293, 9.909, 3.201]]}}, "run_times": ["melt and quench on the learned potential PET-MAD-S 1.6 (with VASP's single points, to correct its pressure), 6 runs (96 to 104 atoms): 4,236 to 12,791 s each on 4 vCPUs (AMD EPYC, Intel Xeon).", "r²SCAN+rVV10 relaxation in VASP, 6 runs (96 to 104 atoms): 194 to 612 s each on 16 vCPUs (AMD EPYC, Intel Xeon).", "r²SCAN response to a field in VASP, 4 runs (101 to 104 atoms): 1,368 to 1,709 s each on 16 vCPUs (AMD EPYC).", "r²SCAN+rVV10 force constants in VASP, 4 runs (101 to 104 atoms): 686 to 754 s each on 16 vCPUs (AMD EPYC).", "r²SCAN+rVV10 elastic constants in VASP, 6 runs (96 to 104 atoms): 592 to 1,403 s each on 16 vCPUs (AMD EPYC, Intel Xeon).", "HSE06 levels in VASP, 4 runs (101 to 104 atoms): 127 to 223 s each on 16 vCPUs (AMD EPYC, Intel Xeon).", "r²SCAN optical spectrum in VASP, 4 runs (101 to 104 atoms): 359 to 727 s each on 16 vCPUs (AMD EPYC, Intel Xeon)."]}